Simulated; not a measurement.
{"formula": "Cs2SnBr6", "space_group": "Fm-3m", "property": "the gap and the moments in a hybrid functional", "method": {"name": "a hybrid functional, starting from the crystal as relaxed in r²SCAN+rVV10", "program": "dft", "settings": {"hybrid": "PBE0"}, "run_in": "PBE0", "as_run": ["The DFT code calculated the crystal as relaxed in r²SCAN+rVV10, with no atom moved, in PBE0, which has 25% exact exchange at every range, with the rest of exchange and correlation from PBE."], "in_general": "Bands and any moments are made self-consistent in the hybrid from the ground state's magnetic order, with atoms held and without spin–orbit coupling. The less a crystal screens, the more exact exchange it needs. In our tests against 125 nonmagnetic solids' measured gaps, HSE06 was mostly nearer where PBE0 gave under 5 eV, which averaged 0.5 too wide. PBE0 was nearer above. Beyond 6.5 eV both fell short. The DFT code gives the levels and the moments, and our own scripts find the band edges among them."}, "notes": ["The DFT code calculated the crystal as relaxed in r²SCAN+rVV10, with no atom moved, in PBE0, which has 25% exact exchange at every range, with the rest of exchange and correlation from PBE."], "structure": {"cell": {"a": 10.778}, "sites": [["Cs", "8c", 0.25, 0.25, 0.25], ["Sn", "4a", 0, 0, 0], ["Br", "24e", 0.2434, 0, 0]], "relaxed_in": "r²SCAN+rVV10", "starting_structure": "a calculated one from the Materials Project"}, "values": {"band_gap_by_PBE0_in_eV": 3.07}, "notes_on_the_results": {"notes": ["Band gap (PBE0): 3.07 eV, direct, at Γ. r²SCAN+rVV10's own gap is 1.66 eV, and direct."]}, "run_times": {"this_calculation": ["PBE0 single point with band energies (9 atoms, 3×3×3 k-mesh, bands at 3 k-points): 10 s on 16 vCPUs (AMD EPYC)."]}}